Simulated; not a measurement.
{"formula": "Cu2InAlS4", "space_group": "I-42m", "property": "piezoelectric response", "method": {"name": "r²SCAN, from the Berry phases and stresses of strained cells, the Born charges and the vibrations at Γ, at 0 K", "program": "dft", "known_error": "In our tests of r²SCAN on three crystals like wurtzite, d₃₃ was 2 to 20% from the measured one, and a soft crystal's coefficients, or those whose electrons' and atoms' parts largely cancel, can be much further off."}, "notes": ["The coefficients are the independent ones of one domain, in Voigt's notation, with x along a and y in the plane of a and b. e is for a held strain, and d for a free crystal.", "The remaining notes are on the crystal's structure and ground state.", "r²SCAN puts Cu's and Ag's filled d levels too high, so such a compound's gap is typically 0.6 to 1.1 eV too narrow, and can close."], "caution": "Some of these results are doubtful; see the notes after them.", "structure": {"cell": {"a": 5.416, "c": 10.736}, "sites": [["Cu", "4d", 0, 0.5, 0.25], ["In", "2a", 0, 0, 0], ["Al", "2b", 0, 0, 0.5], ["S", "8i", 0.2324, 0.2324, 0.3688]], "relaxed_in": "r²SCAN", "starting_structure": "a calculated one from the Alexandria database"}, "values": {"largest_longitudinal_e_C_per_m2": 0.25, "largest_longitudinal_d_pC_per_N": 2.9, "largest_shear_d_pC_per_N": 6.2, "size_of_hydrostatic_d_pC_per_N": 0.0, "largest_longitudinal_g_mV_m_per_N": 34.1, "largest_thickness_coupling_k2_percent": 0.5, "largest_shear_thickness_coupling_k2_percent": 1.8, "largest_clamped_film_e31f_C_per_m2": 0.26, "largest_harvesting_figure_GPa": 0.8, "e_C_per_m2": {"e14": -0.26, "e36": -0.13}, "d_pC_per_N": {"d14": -6.2, "d36": -2.7}, "elastic_constants_GPa": {"C11": 109, "C12": 73.1, "C13": 66.9, "C33": 105, "C44": 42.9, "C66": 48.5}}, "ground_state": {"method": "r²SCAN", "program": "dft", "energy_above_hull_meV_per_atom": 4, "magnetic_order": "none"}, "notes_on_the_results": {"notes": ["The longitudinal e is largest in size along (x, y, z) = (0.58, 0.58, 0.58), at −0.25 C/m². Of that, +0.67 comes from the electrons with the atoms held, and −0.92 from the atoms' shifts.", "A plate's most nearly longitudinal thickness vibration has a coupling k² of up to 0.5%, with the plate's normal along (x, y, z) = (0.57, 0.57, 0.60). Along it, the static permittivity with the cell held is 9.4, and the stiffness against stretching is 141 GPa. A shear thickness vibration's k² is up to 1.8%, with the normal along the lattice's [110].", "In a film that its substrate holds in the plane, the transverse coefficient e₃₁,f, which is the charge on its faces for a stretch in the plane, is up to 0.26 C/m² in size, with the film's normal along a. The harvesting figure e₃₁,f²/ε is up to 0.8 GPa, with the normal along a, where the film's relative permittivity is 9.8.", "In size, the largest longitudinal d is 2.9 pC/N, along (x, y, z) = (0.58, 0.58, 0.58). The largest voltage coefficient g of a plate with electrodes on its faces, which is d over the free crystal's permittivity, both along its normal, is 34.1 mV m/N, along (x, y, z) = (0.57, 0.57, 0.59). The largest shear coefficient of any cut is 6.2 pC/N in size, with the field along a, and the shear in the plane normal to the field. The crystal isn't polar, so an equal pressure on all sides gives no polarisation.", "The electrons' and the atoms' parts largely cancel, so e and the figures that follow from it are rough."]}, "run_times": {"this_property": ["r²SCAN DFPT Γ-point phonons, permittivity and Born charges with their ground state (8 atoms, 147 k-points, 960-point k-mesh for the field's response in a reduced basis): 4.8 min on 16 vCPUs (AMD EPYC).", "r²SCAN single point with Berry-phase polarisation, 3 runs (8 atoms, 9×9×9 k-mesh): 75 s to 1.7 min each on 4 vCPUs, summing to 4.5 min.", "r²SCAN single point with Berry-phase polarisation, 2 runs (8 atoms, 9×9×9 k-mesh): 40 to 41 s each on 16 vCPUs (Intel Xeon).", "Together these used 1.9 vCPU-hours."]}}